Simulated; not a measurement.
{"material": "amorphous SiO₂/largely crystalline HfO₂ with an oxide layer of 50% Nb and 50% Y", "family": "dipole layers between amorphous silica and largely crystalline hafnia", "design": {"dopant": "Nb", "codopant": "Y", "share": 50}, "added_cations_1e14_per_cm2": {"Nb": 3.63, "Y": 3.63}, "method": "Learned potentials made this structure. NEP89 quenched the two films, and PET-MAD relaxed them, and then, with every mass set to 25 u, melted the middle of the stack at 5000 K, held it at 3200 K for 4.5 ps, cooled it to 1400 K in 9 ps and then to 100 K, and relaxed it. r²SCAN at 500 eV (PAW, Γ point, dipole correction) then relaxed it for up to 12 steps, towards 0.12 eV/Å. Atoms tagged 0 stayed where the potentials put them, and those tagged 2 moved as one body. The undoped stacks' and crystalline oxides' values were calculated beforehand in the DFT code, with the same PAW files. A threshold shift is the vacuum step of a blank, which is the same stack with a layer of HfO₂, less this stack's.", "check_against_measurements": "This method missed its check: for six elements, differences between mean shifts were 0.32 V off, where 0.25 was allowed and predicting no change gives 0.44. That supports a large change's direction, and not its size. The other quantities are unchecked. No measured shift was compared for Nb. Measured with Y alone, in other stacks: −0.14 V for 0.1 nm of its oxide, and −0.22 V for 0.7 nm (Zheng et al., IEEE Transactions on Electron Devices, 2022).", "limits": "There is no silicon channel, gate metal or fixed charge, and the layer was put at the interface by hand. The potentials have no explicit long-range electrostatics. PET-MAD's energies favour large dipoles more than r²SCAN's do, so it probably exaggerates differences between layers. The slab's free faces can set its gap. The melt's height is fixed by an assumed volume for each oxide, which the added thickness mostly repeats.", "note": "This is one small glass. Its step scatters from glass to glass by 0.6 to 1.2 V, depending on the layer, so only the mean of many is a prediction. A state's shares are as the DFT code divides it among the atoms, and another division would give other shares.", "zero_of_the_shifts": "The blank only adds HfO₂ to HfO₂, which should shift nothing, yet its vacuum step lies 0.26 ± 0.05 V from that of the stack with no layer, for an unknown cause. So the zero of these shifts is unsure by about that much, and those from the blank were mostly more negative than the measured ones. This layer's mean shift is negative from the blank and positive from the stack with no layer, so the calculation doesn't show which way it moves a threshold.", "threshold_shift_of_all_cells_V": {"mean": -0.158, "standard_error": 0.061, "cells": 126, "mean_from_the_stack_with_no_layer": 0.104}, "r2SCAN": {"vacuum_step_hafnia_less_silica_eV": -0.897, "slab_gap_eV": 3.342, "highest_filled_state_shares": {"O": 0.95, "Si": 0.0, "Hf": 0.05, "Y": 0.0, "Nb": 0.0}, "lowest_empty_state_shares": {"O": 0.32, "Si": 0.0, "Hf": 0.05, "Y": 0.0, "Nb": 0.63}, "threshold_shift_V": -0.531, "largest_force_left_eV_per_angstrom": 0.081, "dopants": {"Nb": {"effective_coordination_number": 5.15, "oxygen_bond_angstrom": 1.951, "share_of_its_oxygens_on_Si": 0.15, "share_of_its_oxygens_on_Hf": 0.7}, "Y": {"effective_coordination_number": 6.05, "oxygen_bond_angstrom": 2.341, "share_of_its_oxygens_on_Si": 0.3, "share_of_its_oxygens_on_Hf": 0.6}}, "Si_O_Si_bridges": 43, "oxygens_on_one_Si": 10, "O_O_bonds": 0}, "structure_from_the_learned_potentials": {"cell_angstrom": [10.5, 10.5, 29.0], "elements": "O Si Si Si O O O Si O O O Si Si O Si O Si Si Si O Si O O Si O O O Si Si O O O O O Si O O Si O O Si O O O O Si O O Si O O O O Si O Si O O O Si Si O O Si O O O O O O O O O O O O O O O Hf O O O Hf O O O Hf O O Hf O Hf O O O O Hf O O O Hf O O Hf O O Hf Hf Hf O O O Hf O Hf O O O O O Hf Hf Hf Hf O O O Hf Hf O O Hf O O O Hf Hf Hf O Hf O O O O Y O O Nb O O O O Nb Y O O O Nb O O O Y O Y Nb O O", "tags": "001111000001101110010001101001100011101001111100110101001111100011011110122121111112121212212111211222211221211221212212121221111222122211212221111111111111111111111111", "positions_angstrom": [[3.377, 3.662, 5.805], [4.443, 4.417, 6.788], [7.222, 6.672, 8.897], [1.737, 5.926, 15.006], [4.508, 7.14, 14.074], [9.174, 7.439, 14.132], [4.053, 10.207, 8.253], [3.452, 9.07, 7.25], [10.32, 10.194, 5.618], [0.429, 7.787, 6.901], [9.6, 4.135, 7.116], [4.502, 7.052, 12.457], [5.328, 0.187, 9.129], [0.727, 4.237, 5.161], [6.03, 10.344, 14.91], [2.982, 5.113, 14.356], [1.738, 8.242, 11.19], [1.226, 7.245, 8.25], [0.24, 4.218, 8.235], [0.574, 5.727, 13.914], [5.361, 7.169, 6.733], [0.87, 9.965, 8.073], [9.397, 2.346, 5.127], [7.923, 9.413, 9.664], [0.755, 1.313, 9.891], [4.699, 8.564, 6.346], [9.969, 3.043, 12.134], [9.644, 3.925, 5.529], [10.428, 0.563, 8.748], [3.074, 7.364, 11.689], [9.182, 10.345, 9.419], [4.219, 6.012, 6.666], [7.773, 5.666, 7.76], [6.551, 6.678, 5.741], [2.053, 1.004, 10.83], [4.649, 3.248, 15.511], [9.95, 4.058, 9.705], [0.819, 9.331, 6.573], [1.96, 7.509, 15.367], [2.749, 7.837, 8.088], [1.814, 3.294, 6.007], [8.252, 7.856, 9.302], [1.365, 5.111, 16.383], [5.196, 1.443, 20.219], [4.478, 0.152, 15.457], [10.167, 6.746, 13.02], [6.019, 4.172, 6.396], [0.948, 5.666, 8.346], [6.026, 9.625, 11.822], [6.712, 9.954, 8.722], [9.992, 1.498, 7.495], [2.153, 9.843, 11.006], [1.41, 1.772, 5.597], [4.426, 2.849, 9.468], [2.364, 9.515, 6.122], [7.235, 5.285, 6.251], [6.235, 8.804, 15.492], [5.463, 1.771, 8.834], [1.002, 7.73, 9.821], [9.319, 4.234, 11.255], [6.226, 4.747, 11.183], [4.112, 3.984, 8.313], [5.928, 7.349, 8.261], [10.37, 1.303, 5.913], [6.656, 5.909, 10.174], [1.802, 1.597, 12.303], [1.483, 3.366, 7.605], [7.536, 9.59, 11.225], [5.569, 8.08, 11.848], [9.598, 5.756, 11.836], [3.215, 1.932, 10.095], [8.346, 4.826, 5.134], [1.863, 1.487, 20.128], [3.482, 5.354, 22.055], [10.481, 0.103, 22.052], [8.57, 1.503, 20.179], [6.981, 7.882, 21.865], [5.205, 3.994, 20.001], [1.583, 2.204, 17.403], [3.494, 8.113, 19.772], [5.271, 6.744, 20.102], [5.274, 9.307, 20.145], [7.674, 4.045, 11.478], [10.482, 3.88, 23.441], [1.632, 2.568, 14.906], [8.73, 2.587, 23.812], [8.691, 3.993, 19.948], [1.731, 1.217, 22.335], [3.845, 1.478, 18.058], [5.231, 7.839, 23.82], [3.482, 3.879, 23.438], [10.403, 0.743, 18.789], [5.233, 1.216, 22.335], [0.018, 4.148, 18.308], [5.092, 6.044, 16.362], [6.729, 4.912, 14.582], [3.48, 2.628, 21.851], [0.192, 3.347, 16.409], [6.8, 9.617, 18.211], [1.735, 5.027, 23.872], [3.481, 0.101, 22.049], [8.732, 6.472, 22.352], [1.731, 2.586, 23.806], [6.836, 4.224, 18.065], [1.727, 5.442, 18.557], [8.732, 10.283, 23.869], [10.482, 5.356, 22.059], [7.109, 8.11, 19.702], [10.481, 9.136, 23.447], [1.778, 0.143, 18.342], [1.803, 6.752, 20.183], [5.232, 2.585, 23.807], [10.474, 2.632, 21.854], [8.744, 5.424, 18.49], [5.232, 5.026, 23.87], [0.095, 8.172, 19.619], [10.473, 7.883, 21.866], [8.729, 7.84, 23.827], [8.844, 9.264, 19.493], [6.98, 2.63, 21.852], [7.11, 6.83, 18.08], [8.731, 1.22, 22.337], [6.979, 2.91, 19.744], [5.234, 6.468, 22.348], [6.983, 3.879, 23.44], [6.752, 1.51, 18.204], [1.858, 9.309, 19.978], [9.548, 2.893, 14.816], [3.164, 1.704, 16.046], [3.482, 9.135, 23.444], [6.984, 5.355, 22.057], [1.733, 10.282, 23.866], [10.434, 2.632, 19.729], [5.23, 10.282, 23.867], [1.729, 7.84, 23.819], [8.733, 5.028, 23.873], [5.192, 5.455, 18.495], [3.42, 2.901, 19.71], [6.982, 9.134, 23.446], [1.728, 4.003, 20.015], [1.732, 6.469, 22.349], [6.982, 0.102, 22.052], [3.479, 7.88, 21.864], [8.659, 6.782, 20.205], [10.432, 0.319, 13.988], [3.992, 8.309, 16.072], [5.953, 10.292, 13.267], [3.427, 6.882, 18.148], [0.334, 2.011, 13.537], [5.235, 5.518, 12.321], [9.027, 9.936, 16.667], [6.963, 1.06, 15.342], [10.45, 6.613, 18.366], [5.293, 0.161, 18.767], [0.334, 9.21, 15.573], [3.493, 4.332, 18.193], [0.613, 7.943, 12.367], [5.19, 3.637, 10.653], [4.839, 4.999, 14.83], [8.784, 5.122, 16.464], [0.725, 8.985, 17.8], [3.813, 9.471, 18.123], [7.481, 3.045, 15.943], [2.073, 10.462, 16.202], [7.555, 6.787, 15.563], [8.568, 0.386, 18.121], [5.111, 10.418, 10.727], [9.07, 2.234, 17.352]]}, "structure_after_r2SCAN": {"cell_angstrom": [10.5, 10.5, 29.0], "elements": "O Si Si Si O O O Si O O O Si Si O Si O Si Si Si O Si O O Si O O O Si Si O O O O O Si O O Si O O Si O O O O Si O O Si O O O O Si O Si O O O Si Si O O Si O O O O O O O O O O O O O O O Hf O O O Hf O O O Hf O O Hf O Hf O O O O Hf O O O Hf O O Hf O O Hf Hf Hf O O O Hf O Hf O O O O O Hf Hf Hf Hf O O O Hf Hf O O Hf O O O Hf Hf Hf O Hf O O O O Y O O Nb O O O O Nb Y O O O Nb O O O Y O Y Nb O O", "tags": "001111000001101110010001101001100011101001111100110101001111100011011110122121111112121212212111211222211221211221212212121221111222122211212221111111111111111111111111", "positions_angstrom": [[3.377, 3.662, 5.805], [4.443, 4.417, 6.788], [7.24, 6.688, 8.872], [1.917, 5.984, 14.703], [4.654, 7.256, 13.856], [9.303, 7.486, 14.023], [4.053, 10.207, 8.253], [3.452, 9.07, 7.25], [10.32, 10.194, 5.618], [0.429, 7.787, 6.901], [9.6, 4.135, 7.116], [4.53, 7.08, 12.267], [5.372, 0.215, 9.03], [0.727, 4.237, 5.161], [6.192, 10.38, 14.734], [3.155, 5.206, 14.017], [1.771, 8.264, 11.104], [1.226, 7.245, 8.25], [0.24, 4.218, 8.235], [0.688, 5.727, 13.691], [5.361, 7.169, 6.733], [0.87, 9.965, 8.073], [9.397, 2.346, 5.127], [7.942, 9.414, 9.61], [0.789, 1.31, 9.868], [4.699, 8.564, 6.346], [10.076, 3.088, 11.985], [9.644, 3.925, 5.529], [10.428, 0.563, 8.748], [3.072, 7.328, 11.552], [9.19, 10.366, 9.427], [4.219, 6.012, 6.666], [7.773, 5.666, 7.76], [6.551, 6.678, 5.741], [2.134, 0.997, 10.738], [4.796, 3.3, 15.176], [9.926, 4.071, 9.653], [0.819, 9.331, 6.573], [2.12, 7.568, 15.032], [2.749, 7.837, 8.088], [1.814, 3.294, 6.007], [8.282, 7.867, 9.243], [1.587, 5.192, 16.091], [5.416, 1.521, 19.837], [4.716, 0.259, 15.397], [10.234, 6.773, 12.893], [6.019, 4.172, 6.396], [0.948, 5.666, 8.346], [6.022, 9.627, 11.68], [6.746, 9.954, 8.645], [9.992, 1.498, 7.495], [2.233, 9.836, 10.911], [1.41, 1.772, 5.597], [4.482, 2.828, 9.402], [2.364, 9.515, 6.122], [7.235, 5.285, 6.251], [6.398, 8.841, 15.292], [5.513, 1.79, 8.695], [0.963, 7.754, 9.786], [9.343, 4.271, 11.189], [6.284, 4.716, 11.116], [4.112, 3.984, 8.313], [5.928, 7.349, 8.261], [10.37, 1.303, 5.913], [6.721, 5.891, 10.141], [1.977, 1.613, 12.202], [1.483, 3.366, 7.605], [7.554, 9.576, 11.166], [5.533, 8.092, 11.531], [9.591, 5.812, 11.728], [3.271, 1.911, 9.972], [8.346, 4.826, 5.134], [2.062, 1.571, 19.773], [3.691, 5.44, 21.678], [10.69, 0.189, 21.675], [8.739, 1.567, 19.81], [7.189, 7.967, 21.488], [5.406, 4.074, 19.648], [1.713, 2.313, 17.127], [3.686, 8.219, 19.415], [5.485, 6.842, 19.724], [5.47, 9.404, 19.77], [7.719, 4.022, 11.44], [10.691, 3.966, 23.064], [1.718, 2.689, 14.648], [8.939, 2.672, 23.435], [8.886, 4.065, 19.615], [1.94, 1.302, 21.958], [3.998, 1.589, 17.728], [5.439, 7.924, 23.443], [3.691, 3.964, 23.061], [10.592, 0.763, 18.502], [5.442, 1.302, 21.958], [0.227, 4.268, 18.018], [5.306, 6.094, 16.049], [6.902, 4.947, 14.298], [3.689, 2.713, 21.474], [0.294, 3.505, 16.107], [7.008, 9.722, 17.881], [1.944, 5.112, 23.495], [3.69, 0.186, 21.672], [8.94, 6.558, 21.975], [1.939, 2.672, 23.428], [7.037, 4.328, 17.722], [1.935, 5.532, 18.218], [8.94, 10.369, 23.492], [10.691, 5.442, 21.682], [7.307, 8.199, 19.339], [10.689, 9.222, 23.07], [1.953, 0.225, 18.003], [2.016, 6.85, 19.817], [5.44, 2.671, 23.43], [10.683, 2.717, 21.477], [8.977, 5.495, 18.181], [5.441, 5.111, 23.493], [0.302, 8.262, 19.265], [10.681, 7.969, 21.489], [8.938, 7.926, 23.45], [9.041, 9.33, 19.146], [7.189, 2.715, 21.475], [7.36, 6.93, 17.704], [8.94, 1.305, 21.96], [7.181, 2.992, 19.376], [5.442, 6.554, 21.971], [7.192, 3.964, 23.063], [6.921, 1.622, 17.792], [2.047, 9.401, 19.644], [9.627, 2.876, 14.595], [3.289, 1.815, 15.76], [3.69, 9.22, 23.067], [7.192, 5.44, 21.68], [1.941, 10.367, 23.489], [10.639, 2.688, 19.341], [5.439, 10.367, 23.49], [1.938, 7.926, 23.442], [8.942, 5.113, 23.496], [5.385, 5.524, 18.155], [3.604, 2.995, 19.354], [7.19, 9.22, 23.069], [1.942, 4.096, 19.675], [1.94, 6.555, 21.972], [7.191, 0.187, 21.675], [3.688, 7.965, 21.486], [8.856, 6.865, 19.844], [10.526, 0.322, 13.709], [4.107, 8.387, 15.801], [5.881, 10.248, 13.125], [3.63, 6.992, 17.779], [0.428, 2.03, 13.344], [5.26, 5.523, 12.198], [9.236, 10.058, 16.345], [7.206, 1.072, 15.005], [10.654, 6.708, 18.011], [5.468, 0.261, 18.386], [0.486, 9.241, 15.241], [3.697, 4.424, 17.84], [0.663, 8.005, 12.293], [5.273, 3.58, 10.596], [5.018, 5.045, 14.521], [9.048, 5.099, 16.156], [0.938, 9.052, 17.448], [3.964, 9.582, 17.806], [7.615, 3.059, 15.707], [2.238, 10.56, 15.845], [7.648, 6.822, 15.373], [8.75, 0.456, 17.812], [5.165, 10.519, 10.63], [9.273, 2.348, 17.157]]}, "run_times": ["melt and quench of 2 cells with the learned potential PET-MAD, 64 runs (168 atoms): 2,430 to 6,181 s each on 4 vCPUs (AMD EPYC, Intel Xeon).", "r²SCAN relaxation, 128 runs (168 atoms): 105 to 1,023 s each on 16 vCPUs (AMD EPYC, Intel Xeon).", "HSE06 single point, 4 runs (168 atoms): 433 to 1,474 s each on 16 vCPUs (AMD EPYC, Intel Xeon)."]}